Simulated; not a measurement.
{"formula": "La4Pd3Bi8", "space_group": "P-4m2", "property": "electric field gradients and quadrupole couplings", "method": {"name": "r²SCAN+rVV10", "program": "our DFT code", "known_error": "In our tests on 74 crystals, 83 quadrupole couplings of various elements lay typically 10% from the measured ones, and within 25% four times in five, though small ones can be far off."}, "notes": ["The gradients are for atoms at rest. Vzz is the tensor's principal value of largest size. A coupling is the size of eQVzz/h, for the isotope's tabulated quadrupole moment Q (Stone, IAEA, INDC(NDS)-0833, 2021, and for Bi arXiv:2503.19488). A site's number counts its element's sites in the structure's order. The gradients are calculated with harder PAW data than usual, which can change the gradients at elements other than Bi by about a tenth.", "Spin–orbit coupling is left out, which can move the gradients at and beside Bi. In our tests it moved some heavy elements' by next to nothing, and Bi's in Bi₂Se₃ by over half."], "caution": "Some of these results are doubtful; see the notes after them.", "values": {"sites": {"La1": {"Vzz_1e21_V_per_m2": -2.57, "asymmetry": 0.2, "isotope": "139La", "quadrupole_coupling_size_MHz": 12.8, "highest_NQR_line_MHz": 2.74}, "La2": {"Vzz_1e21_V_per_m2": 1.31, "asymmetry": 0.73, "isotope": "139La", "quadrupole_coupling_size_MHz": 6.52, "highest_NQR_line_MHz": 1.32}, "Pd1": {"Vzz_1e21_V_per_m2": 2.82, "asymmetry": 0.0, "isotope": "105Pd", "quadrupole_coupling_size_MHz": 45.0, "highest_NQR_line_MHz": 13.5}, "Pd2": {"Vzz_1e21_V_per_m2": 2.92, "asymmetry": 0.0, "isotope": "105Pd", "quadrupole_coupling_size_MHz": 46.5, "highest_NQR_line_MHz": 14.0}, "Pd3": {"Vzz_1e21_V_per_m2": 3.81, "asymmetry": 0.0, "isotope": "105Pd", "quadrupole_coupling_size_MHz": 60.7, "highest_NQR_line_MHz": 18.2}, "Bi1": {"Vzz_1e21_V_per_m2": -78.7, "asymmetry": 0.01, "Vzz_axis": "along c", "isotope": "209Bi", "quadrupole_coupling_size_MHz": 803, "highest_NQR_line_MHz": 134}, "Bi2": {"Vzz_1e21_V_per_m2": -78.5, "asymmetry": 0.03, "Vzz_axis": "along c", "isotope": "209Bi", "quadrupole_coupling_size_MHz": 801, "highest_NQR_line_MHz": 134}, "Bi3": {"Vzz_1e21_V_per_m2": 40.3, "asymmetry": 0.55, "Vzz_axis": "along c", "isotope": "209Bi", "quadrupole_coupling_size_MHz": 411, "highest_NQR_line_MHz": 66.9}, "Bi4": {"Vzz_1e21_V_per_m2": 33.4, "asymmetry": 0.02, "Vzz_axis": "along c", "isotope": "209Bi", "quadrupole_coupling_size_MHz": 341, "highest_NQR_line_MHz": 56.9}}}, "structure": {"cell": {"a": 4.646, "c": 19.827}, "sites": [["La", "2g", 0, 0.5, 0.1193], ["La", "2g", 0, 0.5, 0.6131], ["Pd", "1a", 0, 0, 0], ["Pd", "1b", 0.5, 0.5, 0], ["Pd", "1c", 0.5, 0.5, 0.5], ["Bi", "2e", 0, 0, 0.2518], ["Bi", "2f", 0.5, 0.5, 0.2528], ["Bi", "2g", 0, 0.5, 0.4281], ["Bi", "2g", 0, 0.5, 0.9222]], "relaxed_in": "r²SCAN+rVV10", "starting_structure": "a calculated one, made by putting other elements into a structure from the Materials Project or the Crystallography Open Database and relaxing it with the learned potential PET-OMat"}, "ground_state": {"method": "r²SCAN+rVV10", "program": "our DFT code", "energy_above_hull_meV_per_atom": 15, "magnetic_order": "none"}, "notes_on_the_results": {"notes": ["By Löwdin's projections, Bi1's p orbital along the axis of Vzz holds 1.34 electrons, and the two across it 0.99 each on average; Bi2's p orbital along the axis of Vzz holds 1.33 electrons, and the two across it 0.98 each on average; Bi3's p orbital along the axis of Vzz holds 1.10 electrons, and the two across it 1.23 each on average. These counts move charge from anions to cations, so they compare only between sites with like neighbours, and to about 0.03 electron. In our tests such counts followed large changes of a gradient, but not always those of about 10%.", "The gradient at Pd1, Pd2 and Pd3 is what is left of large parts that cancel. In our repeats of gradients over 0.3 × 10²¹ V/m² that passed our other checks, our DFT code's and VASP's sizes differed by over a quarter at 3 of 36 sites of Pd and 12 of 55 of Pt.", "At La1, La2, Pd1, Pd2 and Pd3, a coarser mesh of k-points may change the gradient by up to a quarter, or by 0.04 × 10²¹ V/m² where it is small."]}, "run_times": {"this_property": ["Our DFT code, r²SCAN+rVV10 single point with electric field gradients, 2 runs (15 atoms, 800 eV cutoff): 2.3 min (256 k-points) and 3.9 min (484 k-points) on 16 vCPUs (AMD EPYC).", "Our DFT code, r²SCAN+rVV10 single point (15 atoms, 256 k-points): 38 s on 16 vCPUs (AMD EPYC).", "Together these used 1.8 vCPU-hours."]}}